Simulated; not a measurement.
{"material": "amorphous Hf₇₂Al₂₈ oxide", "family": "amorphous high-κ oxides", "design": {"base": "Hf", "second": "Al", "second_percent": 28, "third": null, "third_percent": 0, "fourth": null, "fourth_percent": 0, "nitrogen": 0}, "nominal_atomic_percent": {"Al": 9.79, "Hf": 25.17, "O": 65.03}, "method": "One cell of this glass, which learned potentials quenched from the melt and DFT then relaxed. One cell's values scatter about the glass's. Springs kept the hot anions from pairing. So fast a quench leaves more disorder than a real glass has, and the composition may really crystallise or unmix. VASP then calculated the cells in r²SCAN+rVV10 at one k-point, without spin. A cell counts as relaxed if no force is over 0.15 eV/Å. A learned potential proposes how the ions follow a strain or a field, and directions in which it slides are pinned. That can leave one cell's modulus a fifth too high. The moduli are Voigt's averages, an upper bound. Neighbours are counted within 1.32 times the cation's usual distance to its three nearest anions, and their means are over the cations. The mean bond length averages each kind of bond's median. The formation energy is from the elements' crystals and molecules, whose runs had their own cutoff and k-meshes, with no correction. The electrons' responses are plain r²SCAN's. The spectrum is of independent electrons on a finer mesh, with the empty bands raised by HSE06's shift. Tauc's line is fitted where α is 30,000 to 200,000 per cm, and no gap is given where it ends well below the cells' lowest transitions. The index is at 633 nm, from ε∞ in a finite field, with that spectrum's dispersion.", "check_against_measurements": {"summary": "Against measurements on dense films and bulk glasses of oxides and oxynitrides, this method's mean error, and its root-mean-square error in a change, were: density 1% low and 5% (45 cases); Young's modulus 18% low and 21% (29 cases); index 1% high and 3% (34 cases); dielectric constant κ 3% low and 37% (76 cases); Tauc gap 13% low and 23% (31 cases, and 1 with no value). Over amorphous materials of all sorts, they were 1% high and 2% for 50 bond lengths, and 1% high and 13% for 53 coordination numbers. No formation energy or thermal conductivity was compared.", "properties": {"density": {"bar": "met", "least_change_taken_as_resolved": "12%"}, "Young's modulus": {"bar": "missed, with an error in a change of 21% (23% among films), against a bar of 11% and 64% for predicting no change", "least_change_taken_as_resolved": "26%"}, "refractive index": {"bar": "missed, with an error in a change of 4.1% among films, against a bar of 3.5% and 19% for predicting no change", "least_change_taken_as_resolved": "7%"}, "dielectric constant κ": {"bar": "missed, with an error in a change of 37% (45% among films), against a bar of 15% and 90% for predicting no change", "least_change_taken_as_resolved": "57%"}, "Tauc gap": {"bar": "missed, with an error in a change of 23%, against a bar of 9% and 39% for predicting no change", "least_change_taken_as_resolved": "26%"}, "mean bond length": {"bar": "missed, with an error in a change of 2.7% among films, against a bar of 2% and 22% for predicting no change", "least_change_taken_as_resolved": "4%"}, "mean coordination number": {"bar": "missed, with an error in a change of 13% (15% among films), against a bar of 10% and 69% for predicting no change", "least_change_taken_as_resolved": "17%"}}}, "atoms_in_the_cell": {"Al": 10, "Hf": 25, "O": 65}, "density_g_per_cm3": 7.864, "youngs_modulus_gpa": 167.2, "mean_coordination": 5.829, "mean_bond_length_angstrom": 2.033, "formation_energy_ev_per_atom": -3.607, "bulk_modulus_gpa": 132.216, "shear_modulus_gpa": 64.845, "failures": [], "structure_from_the_learned_potential": {"cubic_cell_side_angstrom": 10.707, "positions_angstrom": {"Al": [[6.251, 0.691, 6.232], [4.964, 4.469, 0.062], [5.873, 8.573, 2.546], [8.724, 8.733, 1.797], [8.548, 9.631, 4.82], [8.507, 3.521, 1.537], [6.239, 8.408, 5.768], [0.299, 6.743, 1.088], [3.103, 8.463, 1.673], [0.737, 3.982, 2.699]], "Hf": [[9.936, 9.289, 9.828], [5.958, 5.776, 8.314], [5.9, 2.879, 3.266], [7.778, 6.093, 3.763], [7.779, 3.285, 6.027], [0.254, 1.587, 5.027], [9.919, 4.597, 9.244], [2.838, 10.104, 9.477], [2.51, 6.801, 9.486], [8.562, 6.748, 6.972], [3.01, 3.108, 5.604], [2.936, 6.954, 6.289], [0.559, 8.991, 6.799], [9.252, 0.854, 2.547], [3.782, 9.888, 4.92], [4.688, 2.112, 8.679], [0.769, 7.51, 3.944], [7.987, 1.941, 9.218], [2.473, 1.038, 2.56], [7.779, 6.408, 0.295], [5.052, 0.616, 0.661], [4.331, 5.757, 3.203], [0.292, 4.79, 5.69], [0.587, 1.494, 8.279], [2.045, 3.828, 0.008]], "O": [[10.197, 8.889, 4.978], [9.054, 3.031, 7.917], [9.686, 10.18, 1.053], [1.126, 2.687, 6.7], [5.883, 9.752, 1.278], [4.259, 3.061, 7.055], [1.267, 3.294, 4.277], [5.684, 3.922, 9.16], [6.652, 7.471, 7.309], [3.419, 5.402, 10.706], [1.103, 5.104, 1.343], [0.258, 0.279, 6.569], [7.066, 4.939, 6.813], [7.819, 7.849, 5.051], [5.587, 9.249, 4.139], [3.147, 9.786, 2.88], [9.352, 0.528, 9.179], [3.886, 2.879, 10.465], [9.631, 8.357, 7.881], [2.908, 0.252, 0.601], [8.532, 3.435, 10.491], [1.626, 7.642, 2.074], [5.28, 4.348, 1.837], [0.459, 2.916, 9.74], [9.661, 3.173, 5.354], [3.952, 6.27, 8.056], [2.354, 4.941, 6.155], [2.872, 6.654, 4.224], [9.728, 5.829, 0.143], [9.891, 7.494, 2.403], [7.251, 9.99, 6.061], [8.061, 5.954, 8.95], [8.193, 9.829, 3.063], [4.591, 0.283, 6.359], [8.404, 8.295, 0.03], [0.869, 10.154, 8.861], [9.14, 0.741, 4.585], [2.231, 8.224, 7.94], [3.237, 8.399, 10.588], [9.114, 5.781, 5.241], [2.667, 1.133, 4.644], [0.609, 7.844, 10.347], [7.29, 7.549, 2.172], [4.684, 0.063, 9.323], [4.509, 7.488, 2.116], [10.089, 5.397, 7.452], [5.828, 6.355, 4.219], [5.914, 6.057, 10.39], [0.527, 0.74, 3.098], [7.271, 4.134, 4.181], [4.469, 8.246, 6.062], [0.403, 5.523, 3.752], [6.494, 1.929, 5.005], [4.579, 1.514, 2.447], [1.236, 5.269, 9.345], [0.818, 6.942, 6.013], [2.567, 1.336, 8.636], [7.976, 5.132, 1.919], [2.067, 8.91, 5.321], [6.725, 1.789, 7.568], [4.253, 3.848, 4.173], [1.933, 2.825, 1.778], [9.968, 2.98, 2.313], [6.329, 1.659, 10.298], [7.551, 2.111, 2.145]]}}, "structure_relaxed_by_dft": {"cubic_cell_side_angstrom": 10.682, "positions_angstrom": {"Al": [[6.221, 0.689, 6.22], [4.958, 4.458, 0.056], [5.859, 8.549, 2.54], [8.695, 8.714, 1.79], [8.516, 9.612, 4.817], [8.488, 3.51, 1.535], [6.216, 8.382, 5.764], [0.294, 6.726, 1.094], [3.097, 8.435, 1.668], [0.743, 3.975, 2.691]], "Hf": [[9.908, 9.264, 9.805], [5.947, 5.751, 8.285], [5.879, 2.87, 3.261], [7.765, 6.074, 3.754], [7.77, 3.258, 6.007], [0.257, 1.584, 5.001], [9.896, 4.594, 9.223], [2.834, 10.069, 9.421], [2.508, 6.783, 9.475], [8.544, 6.726, 6.953], [3.012, 3.085, 5.6], [2.925, 6.935, 6.283], [0.554, 8.981, 6.796], [9.219, 0.85, 2.537], [3.762, 9.868, 4.905], [4.679, 2.103, 8.643], [0.761, 7.498, 3.945], [7.967, 1.939, 9.192], [2.465, 1.028, 2.532], [7.752, 6.392, 0.295], [5.032, 0.614, 0.649], [4.305, 5.737, 3.19], [0.303, 4.777, 5.679], [0.569, 1.499, 8.256], [2.044, 3.81, 0.001]], "O": [[10.159, 8.872, 4.988], [9.061, 3.008, 7.889], [9.668, 10.153, 1.053], [1.13, 2.693, 6.679], [5.872, 9.729, 1.276], [4.287, 3.1, 7.034], [1.279, 3.29, 4.265], [5.702, 3.895, 9.148], [6.626, 7.445, 7.298], [3.411, 5.39, 0.007], [1.1, 5.09, 1.331], [0.26, 0.292, 6.551], [7.077, 4.917, 6.793], [7.791, 7.826, 5.043], [5.57, 9.228, 4.132], [3.141, 9.754, 2.872], [9.327, 0.525, 9.16], [3.884, 2.864, 10.436], [9.603, 8.332, 7.868], [2.88, 0.251, 0.589], [8.52, 3.425, 10.466], [1.62, 7.617, 2.073], [5.27, 4.336, 1.829], [0.454, 2.902, 9.731], [9.647, 3.169, 5.332], [3.938, 6.247, 8.034], [2.362, 4.929, 6.128], [2.865, 6.656, 4.218], [9.701, 5.822, 0.148], [9.86, 7.478, 2.405], [7.224, 9.965, 6.06], [8.047, 5.93, 8.928], [8.166, 9.803, 3.061], [4.554, 0.308, 6.357], [8.373, 8.279, 0.025], [0.858, 10.137, 8.836], [9.107, 0.741, 4.577], [2.232, 8.219, 7.935], [3.224, 8.386, 10.566], [9.118, 5.783, 5.214], [2.651, 1.128, 4.629], [0.609, 7.824, 10.325], [7.272, 7.526, 2.171], [4.677, 0.057, 9.29], [4.502, 7.465, 2.106], [10.066, 5.381, 7.427], [5.807, 6.331, 4.207], [5.888, 6.046, 10.352], [0.52, 0.744, 3.078], [7.263, 4.117, 4.177], [4.449, 8.237, 6.057], [0.417, 5.508, 3.735], [6.469, 1.911, 4.983], [4.559, 1.507, 2.442], [1.229, 5.255, 9.319], [0.819, 6.929, 6.013], [2.562, 1.335, 8.599], [7.953, 5.116, 1.913], [2.047, 8.902, 5.316], [6.708, 1.784, 7.544], [4.243, 3.842, 4.164], [1.942, 2.829, 1.777], [9.944, 2.974, 2.32], [6.319, 1.645, 10.271], [7.525, 2.106, 2.134]]}}, "run_times": ["melt and quench on the learned potential PET-MAD-S 1.6 (with VASP's single points, to correct its pressure), 3 runs (100 to 103 atoms): 6,638 to 7,335 s each on 4 vCPUs (AMD EPYC).", "r²SCAN+rVV10 relaxation in VASP, 6 runs (100 to 103 atoms): 352 to 799 s each on 16 vCPUs (AMD EPYC).", "r²SCAN response to a field in VASP, 4 runs (100 to 103 atoms): 691 to 1,791 s each on 16 vCPUs (AMD EPYC, Intel Xeon).", "r²SCAN+rVV10 force constants in VASP, 4 runs (100 to 103 atoms): 511 to 853 s each on 16 vCPUs (AMD EPYC).", "r²SCAN+rVV10 elastic constants in VASP, 6 runs (100 to 103 atoms): 725 to 1,774 s each on 16 vCPUs (AMD EPYC, Intel Xeon).", "HSE06 levels in VASP, 4 runs (100 to 103 atoms): 146 to 278 s each on 16 vCPUs (AMD EPYC).", "r²SCAN optical spectrum in VASP, 4 runs (100 to 103 atoms): 496 to 836 s each on 16 vCPUs (AMD EPYC).", "melt and quench on the learned potential PET-MAD-S 1.6, 3 runs (100 to 103 atoms): 4,710 to 4,910 s each on 4 vCPUs (AMD EPYC)."]}